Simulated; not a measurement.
{"step": "SiHBr2* → SiHBr* + Br*", "face": "tetragonal MoSi₂(112)", "about": "Part of a network of reactions for the thermal atomic layer deposition of MoSi2 on itself. The slab was cut from the crystal at rev-vdW-DF2's lattice (a = 3.215, c = 7.867 Å), and is 8.3 Å thick, with its lowest 57% of atoms held and Si outermost. In rev-vdW-DF2 it had the lowest surface energy of 19 endings of 9 low-index faces that aren't polar, each in its smallest cell, at chemical potentials midway between those of the film's equilibria with its two neighbouring solids. In rev-vdW-DF2's tests of this slab with Cl, CO and an adatom, a finer k-mesh than the energies' moved an energy of adsorption by up to 0.02 eV (1.8%), a wider cell (where the site was the same) by 0.03 eV (2.3%), and more held layers by 0.09 eV (7.4%), where the percentages are of those energies' mean size. Its outer atoms shift off their symmetric places, in patterns that lie within 0.02 eV a cell of one another. The film is taken to be this form of the crystal, though it may grow in another, or be amorphous.", "method": "Plane-wave PAW DFT in our DFT code. rev-vdW-DF2 made the structures and vibrations, from starts that learned potentials proposed, and r²SCAN+rVV10, optB88-vdW and RPBE are single points on those structures. optB88-vdW is close kin to rev-vdW-DF2, so their agreement shows little, and RPBE has no dispersion, so it binds large fragments too weakly. A star marks what is adsorbed. Each fragment is alone in its cell on a clean face, where a film that grows is crowded and rough. Energies are electronic, with no zero-point energy unless they say so. The slab is Mo24Si60, with its lowest 48 atoms held, in a cell of 1.24 nm² by 25 Å, with a dipole correction. Its k-mesh is 2×2 shifted for structures and 3×3 for energies, which are extrapolated from a Gaussian smearing of 0.2 eV. Each energy had a search for lower electronic states. rev-vdW-DF2's also tested for a magnet, and the other methods have spin only where it found one. Wavenumbers are with the slab held still, so by the reduced mass the stretch of a bond to one of its atoms is too low, by up to about half where that atom is much the lighter. Reactants and products are each at their lowest found, and apart, from runs that aren't among those timed here. Atoms count as bonded within 1.22 times the sum of their covalent radii plus 0.1 Å, and hollows of different stacking aren't told apart.", "search": "The learned potential PET-MAD began 18 scans and 40 guesses with the bonds half made, and refined the lowest, which it also tried at 24 other places. Another learned potential climbed from 32 copies of the lowest tops. DFT tried 4 of the lowest paths, and a lower one may exist. Moves between sites and conformers are taken to be faster than the step. One calculator jumped between all these structures, which is the likely cause of any warning on its trajectory's energy.", "known_errors": ["Against 15 barriers of small molecules on Ru, Rh, Ir and NiAl, derived from measurements (three are those of functionals that match molecular beams, one of them RPBE), the mean absolute error was 0.41 eV (46% of the mean size) in rev-vdW-DF2, 0.50 (55%) in r²SCAN+rVV10, 0.35 (39%) in optB88-vdW and 0.16 (18%) in RPBE. On average rev-vdW-DF2 put the 7 from the gas 0.56 eV (77%) too low, the 5 splittings on the surface 0.29 eV (31%) too low and the 3 recombinations 0.28 eV (22%) too high. In rev-vdW-DF2, 29 differences between them of over 0.2 eV (0.87 on average) were 58% off, and 86% had the right sign. So rev-vdW-DF2 missed our pass mark (0.2 eV and 25%, with differences under 50% off and 85% right in sign). RPBE met it. Trends between faces are barely tested. No measured case had a halogen, a precursor or a large ligand, or was on Mo or a silicide.", "A random 162 steps were searched again on PET-MAD alone, about three times as hard and from another seed. In rev-vdW-DF2 its top was over 0.1 eV lower (about 14% of a typical barrier) in 24, and that much higher in 11. Only 10 of the lower ones were converged saddles that lead to the products, and those were at most 0.5 eV lower.", "As a test of the program alone, VASP made r²SCAN+rVV10 single points on the same structures for 1099 steps of smaller fragments without spin. Its barriers differed from our DFT code's by a mean 0.004 eV (0.6% of their mean size), and by at most 0.03."], "outcome": "The top is a saddle that was converged on DFT's forces, with a negative curvature along its mode. DFT relaxations from its two sides gave the structures before and after it. Those could stop at 0.05 eV/Å, so either may be a shelf and no true minimum. The saddle's mode hardly changes the reacting Si–Br distance, so it's mainly another motion, such as a turn, a slide or an approach to the slab.", "top_above_the_reactants_eV": {"rev-vdW-DF2": 0.12, "r²SCAN+rVV10": 0.2, "optB88-vdW": 0.25, "RPBE": 0.34, "range": "0.22 eV, 97% of their mean size (0.13 eV without RPBE)"}, "reaction_energy_eV": {"rev-vdW-DF2": -0.43, "r²SCAN+rVV10": -0.51, "optB88-vdW": -0.36, "RPBE": -0.34, "range": "0.17 eV, 41% of their mean size (0.15 eV without RPBE)", "signs": "agree"}, "rates": {"about": "By transition-state theory, at kT/h over the highest in free energy of the top and the two sides, with no tunnelling, diffusion or count of equivalent paths. Where two fragments meet, a constant is per site, and is to be multiplied by both coverages. The adsorbate's atoms vibrate harmonically on a rigid slab, with imaginary modes and those under 50 cm⁻¹ raised to that, which understates the entropy of what is loosely bound.", "°C": [200, 300, 400], "forward": {"rev-vdW-DF2_zero_point_change_to_the_top_eV": -0.01, "rev-vdW-DF2_prefactor_over_the_top_at_300_°C_per_s": "1.3e+12", "log10_rate_constant_per_s": {"rev-vdW-DF2": [10.9, 11.2, 11.3], "r²SCAN+rVV10": [10.1, 10.5, 10.7], "optB88-vdW": [9.5, 10.0, 10.3], "RPBE": [8.6, 9.2, 9.7], "range": [2.3, 2.0, 1.6], "range_without_RPBE": [1.4, 1.2, 1.0]}}, "backward": {"rev-vdW-DF2_zero_point_change_to_the_top_eV": 0.0, "rev-vdW-DF2_prefactor_over_the_top_at_300_°C_per_s": "1.2e+12", "log10_rate_constant_per_s": {"rev-vdW-DF2": [6.2, 7.2, 7.9], "r²SCAN+rVV10": [4.5, 5.9, 6.8], "optB88-vdW": [5.5, 6.7, 7.5], "RPBE": [4.8, 6.1, 7.0], "range": [1.7, 1.3, 1.1], "range_without_RPBE": [1.7, 1.3, 1.1]}}}, "in_rev-vdW-DF2": {"apart": {"SiHBr2*": "Si to 1 Si", "Br*": "Br to 1 Si", "SiHBr*": "Si to 1 Mo and 1 Si"}, "along_the_path": {"before": {"eV_against_the_top_on_the_structures_mesh": -0.04, "parting_Si2–Br4_Å": 2.36, "bonded": "Br to 1 Si (×2); Si to 1 Mo and 2 Si"}, "top": {"eV_against_the_top_on_the_structures_mesh": 0.0, "parting_Si2–Br4_Å": 2.46, "bonded": "Si to 1 Mo and 1 Si; Br to 1 Si"}, "after": {"eV_against_the_top_on_the_structures_mesh": -0.53, "parting_Si2–Br4_Å": 3.38, "bonded": "Si to 1 Mo and 1 Si; Br to 1 Si"}}, "at_the_top": {"bonds_to_the_slab_Å": {"Si2–Mo(s)": [2.49], "Si2–Si(s)": [2.68], "Br4–Si(s)": [2.56]}, "own_bonds_Å": {"Br1–Si2": 2.33, "Si2–H3": 1.5, "Si2–Br4": 2.46}, "bader_charge_e": -0.34, "bader_charges_e": {"Br1": -0.6, "Si2": 1.43, "H3": -0.62, "Br4": -0.55}, "work_function_eV": {"clean": 4.58, "with_it": 4.65}, "d_band_centre_of_the_bonded_atoms_when_clean_eV": -0.28, "largest_move_of_a_slab_atom_Å": 0.64, "wavenumbers_cm-1": "14i 36 49 82 104 113 227 281 352 650 726 2109", "structure_Å": "Br1 0.00 0.00 2.70; Si2 1.90 -0.23 1.37; H3 2.48 -1.46 2.00; Br4 3.34 1.40 2.52; Mo(s) 1.77 0.28 -1.06; Si(s) -0.16 -1.05 -0.12; Si(s) 3.72 1.73 0.01"}}, "run_times": ["a search for a fragment's poses with the learned potential PET-MAD (88 atoms): 452 s on 16 vCPUs (AMD EPYC).", "a search for a step's saddles with the learned potential PET-MAD (88 atoms): 875 s on 16 vCPUs (AMD EPYC).", "rev-vdW-DF2 search for a saddle and its ends in our DFT code, with the learned potential PET-MAD choosing the steps, 2 runs (88 atoms): 415 to 837 s each on 16 vCPUs (AMD EPYC).", "rev-vdW-DF2 relaxation of a slab in our DFT code (84 atoms): 23 s on 16 vCPUs (AMD EPYC).", "rev-vdW-DF2 single point on a slab in our DFT code, with a search for lower electronic states, 3 runs (84 to 88 atoms): 16 to 229 s each on 16 vCPUs (AMD EPYC).", "r²SCAN+rVV10 single point on a slab in our DFT code, with a search for lower electronic states, 2 runs (84 to 88 atoms): 92 to 189 s each on 16 vCPUs (AMD EPYC).", "optB88-vdW single point on a slab in our DFT code, with a search for lower electronic states, 2 runs (84 to 88 atoms): 29 to 44 s each on 16 vCPUs (AMD EPYC).", "RPBE single point on a slab in our DFT code, with a search for lower electronic states, 2 runs (84 to 88 atoms): 41 s each on 16 vCPUs (AMD EPYC).", "searches for saddles and their ends with a learned potential, and not DFT (88 atoms): 9 s on one shared H100.", "rev-vdW-DF2 force constants of an adsorbate by finite differences in our DFT code (88 atoms): 245 s on 16 vCPUs (AMD EPYC)."]}